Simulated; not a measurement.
{"formula": "HfGeO4", "space_group": "I4_1/a", "property": "the elastic constants, and the bulk, shear and Young's moduli", "method": {"name": "small strains, starting from the crystal as relaxed in RPBE", "program": "our DFT code", "run_in": "RPBE", "as_run": ["Our DFT code strained the relaxed crystal, in RPBE."], "in_general": "The cell is strained slightly along each independent direction, its atoms are relaxed, and the elastic constants are read from the stresses, in the ground state's own method and magnetic order. The moduli are Hill's means for a dense polycrystal at 0 K. They say how a perfect crystal gives at first, and nothing of when it yields or breaks. Our DFT code, VASP or ABINIT gives the forces and stresses, and our own scripts fit the constants to them. Outside our DFT code they also relax the atoms, and they correct VASP's stress for its cutoff."}, "notes": ["Our DFT code strained the relaxed crystal, in RPBE."], "structure": {"origin_choice": 2, "cell": {"a": 4.931, "c": 10.76}, "sites": [["Hf", "4a", 0, 0.25, 0.125], ["Ge", "4b", 0, 0.25, 0.625], ["O", "16f", 0.1745, 0.0192, 0.294]], "relaxed_in": "RPBE", "starting_structure": "a measured one from the Crystallography Open Database"}, "values": {"bulk_modulus_in_GPa": 193, "shear_modulus_in_GPa": 81, "Young's_modulus_in_GPa": 214}, "notes_on_the_results": {"notes": ["Elastic constants in GPa (atoms relaxed under strains of about 1%, x along a and y in the plane of a and b): C₁₁ = 377, C₁₂ = 153, C₁₃ = 115, C₃₃ = 258, C₄₄ = 60.1, C₆₆ = 94.9, C₁₆ = 19.3.", "A polycrystal, by Hill's mean: bulk modulus 193 GPa, shear modulus 81.5 GPa, Young's modulus 214 GPa, Poisson's ratio 0.31."]}, "run_times": {"this_calculation": ["Our DFT code, RPBE relaxation in a fixed cell for the elastic constants, 3 runs (12 atoms, 144 k-points): from 10 s (2 steps) to 15 s (4 steps) on 4 vCPUs (AMD EPYC), summing to 39 s.", "Our DFT code, RPBE relaxation in a fixed cell for the elastic constants, 2 runs (12 atoms, 144 k-points, 5 steps): 13 to 19 s each on 16 vCPUs (Intel Xeon).", "Together these used 11 vCPU-minutes."]}}